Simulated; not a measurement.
{"material": "Au on ZnO(000-1)", "family": "contacts to zinc oxide and gallium oxide", "design": {"semiconductor": "ZnO", "face": "(000-1)", "contact": "Au"}, "name": "Au on ZnO(000-1)", "semiconductor": "ZnO", "semiconductor_face": "(000-1)", "contact": "Au", "contact_structure": "fcc", "contact_space_group": "Fm-3m", "spin": "none, so any magnetic order is left out", "terminating_element": null, "segregated_element": null, "method": "Periodic cells of alternating semiconductor and contact, each with two interfaces and its own orientation of the contact, which takes the strain. The learned potential PET-MAD chose each cell's endings and arrangement. Our DFT code then relaxed all but the semiconductor's middle in r²SCAN (PAW, 480 eV). A barrier joins r²SCAN's Fermi level to the bulk's HSE06 band edges through the electrostatic potential in that middle, with spin–orbit coupling in the valence edge. It is the named face's, and the interface energy is the mean of that face's and the opposite one's. The interface energy is against the bulk semiconductor and the strained contact, whose strain energy is the learned potential's, at the chemical potentials given, which are in the middle of any range that is left free, and against the pure element for any added atoms. That with no reservoir has each cell at the potentials that favour it least, of those that the two crystals allow. A relaxation has settled once its forces are under 0.12 eV/Å and the next step promises under 0.03 eV, or once they are under 0.35 eV/Å and two steps have gained under 0.03 eV.", "check_against_measurements": {"summary": "This method failed its comparison with measurements on such contacts. Against published electron barriers of 28 contacts on ZnO and β-Ga₂O₃, it was 0.57 eV off (root mean square), and 0.28 eV too low on average. The difference between two contacts was 0.75 eV off, which is worse than the 0.25 eV of predicting none, as it makes barriers vary with the metal far more than measured ones do. Compounds and interface energies are unchecked. That comparison came before the search was made to favour stoichiometric faces, and a rerun of most of its cases was still worse than predicting none. The calculated gaps of ZnO and β-Ga₂O₃ are only 2.50 and 4.19 eV, against a measured 3.35 (as quoted in Allen's thesis, University of Canterbury, 2008) and 4.88 (as quoted by Mock et al., Physical Review B 96, 245205, 2017), so hole barriers are probably too low. So these values are this method's, and aren't known to be a real contact's.", "properties": {}}, "notes": ["on this polar face the barrier is rough, as the potential's slope in the semiconductor's middle is followed in a straight line to the face", "every interface is clean and at 0 K; the search lets the outer 3 to 4 Å of each crystal mix, which for a reactive metal can take up most or all of the contact, as that may be only 11 Å thick", "the search is short and can miss the lowest arrangement, and the barriers have no image lowering or band bending", "the k-mesh is shifted to leave out the zone's centre, so states at a band's very edge aren't sampled; a negative barrier means that the Fermi level lies in the band, and its size is rough", "VASP supplied the band edges' small steps from the k-mesh to the true extrema, and the spin–orbit shift", "in choosing the cells, any more or less O than a stoichiometric face has was priced at whichever end of the semiconductor's range of chemical potentials favours it least", "the search could add or remove outer atoms, so the element that meets the contact needn't be the one that usually ends this face"], "electron_barrier_eV": 1.18, "hole_barrier_eV": 1.32, "hse06_band_gap_eV": 2.5, "interface_energy_J_per_m2": 1.05, "interface_energy_with_no_reservoir_J_per_m2": 1.05, "values_are": "means over the cells", "cells_without_a_result": 0, "barrier_standard_error_eV": 0.14, "barrier_standard_error_is": "from the 0.27 eV by which such a contact's cells usually scatter", "chemical_potentials_against_the_elements_eV": {"Zn": -1.64, "O": -1.64, "Au": 0.0}, "cells": [{"contact_face": "(111)", "contact_strains_percent": [-2.1, -2.1], "area_angstrom2": 63.6, "formula": "Au52O63Zn63", "electron_barrier_eV": 1.05, "hole_barrier_eV": 1.45, "interface_energy_J_per_m2": 1.02, "rough_electron_barrier_at_the_opposite_face_eV": 0.29, "k_mesh": [4, 4, 1], "largest_force_eV_per_angstrom": 0.064, "relaxation_settled": true, "thickest_mixed_layer_angstrom": 0.0, "contact_atoms": 52, "contact_atoms_over_3.6_angstrom_from_the_semiconductors": 36, "structure_from_the_learned_potential": {"lattice_angstrom": [[6.478, 5.61, 0.0], [-8.097, 2.805, 0.0], [-0.369, -1.041, 38.469]], "species": ["Au", "Au", "Au", "Au", "Au", "Au", "Au", "Au", "Au", "Au", "Au", "Au", "Au", "Au", "Au", "Au", "Au", "Au", "Zn", "Zn", "Zn", "Zn", "Zn", "Zn", "Zn", "O", "O", "O", "O", "O", "O", "O", "Zn", "Zn", "Zn", "Zn", "Zn", "Zn", "Zn", "O", "O", "O", "O", "O", "O", "O", "Zn", "Zn", "Zn", "Zn", "Zn", "Zn", "Zn", "O", "O", "O", "O", "O", "O", "O", "Zn", "Zn", "Zn", "Zn", "Zn", "Zn", "Zn", "O", "O", "O", "O", "O", "O", "O", "Zn", "Zn", "Zn", "Zn", "Zn", "Zn", "Zn", "O", "O", "O", "O", "O", "O", "O", "Zn", "Zn", "Zn", "Zn", "Zn", "Zn", "Zn", "O", "O", "O", "O", "O", "O", "O", "Zn", "Zn", "Zn", "Zn", "Zn", "Zn", "Zn", "O", "O", "O", "O", "O", "O", "O", "Zn", "Zn", "Zn", "Zn", "Zn", "Zn", "Zn", "O", "O", "O", "O", "O", "O", "O", "Zn", "Zn", "Zn", "Zn", "Zn", "Zn", "Zn", "O", "O", "O", "O", "O", "O", "O", "Au", "Au", "Au", "Au", "Au", "Au", "Au", "Au", "Au", "Au", "Au", "Au", "Au", "Au", "Au", "Au", "Au", "Au", "Au", "Au", "Au", "Au", "Au", "Au", "Au", "Au", "Au", "Au", "Au", "Au", "Au", "Au", "Au", "Au"], "cartesian_positions_angstrom": [[1.691, 6.537, -15.805], [0.066, 1.864, -15.77], [2.231, 3.733, -15.766], [-1.013, 7.469, -15.738], [-2.635, 2.798, -15.779], [-0.476, 4.656, -15.76], [4.391, 5.605, -15.762], [-5.331, 3.739, -15.756], [-3.172, 5.599, -15.709], [2.764, 5.287, -13.264], [0.068, 6.215, -13.257], [-4.249, 2.477, -13.255], [0.616, 3.408, -13.23], [-6.962, 3.4, -13.211], [-1.554, 1.56, -13.221], [-2.651, 7.16, -13.144], [-4.799, 5.268, -13.145], [-2.085, 4.358, -13.142], [-3.232, 5.617, -10.829], [6.464, 5.612, -10.803], [-1.618, 2.829, -10.803], [1.642, 2.806, -10.798], [-4.867, 2.823, -10.725], [3.25, 5.625, -10.714], [-0.0, 5.606, -10.712], [-1.608, 0.958, -10.113], [-6.491, 3.751, -10.113], [-3.235, 3.756, -10.115], [-1.624, 6.554, -10.113], [0.011, 3.733, -10.114], [3.251, 3.744, -10.115], [1.621, 6.557, -10.098], [-3.232, 3.752, -8.124], [-1.625, 6.553, -8.122], [3.244, 3.739, -8.123], [-1.612, 0.947, -8.119], [0.004, 3.739, -8.12], [-6.482, 3.748, -8.119], [1.621, 6.552, -8.102], [3.245, 5.615, -7.52], [-0.002, 5.614, -7.52], [-4.856, 2.818, -7.519], [1.624, 2.812, -7.513], [-1.618, 2.814, -7.512], [0.001, 0.006, -7.512], [-3.236, 5.616, -7.509], [-4.858, 2.81, -5.527], [-3.238, 5.613, -5.522], [-1.619, 2.808, -5.524], [-0.001, 5.612, -5.528], [0.0, 0.003, -5.523], [1.62, 2.808, -5.524], [3.24, 5.612, -5.528], [-6.476, 3.744, -4.912], [3.24, 3.745, -4.912], [-3.239, 3.743, -4.911], [-1.618, 6.548, -4.912], [-1.619, 0.939, -4.912], [0.001, 3.744, -4.912], [1.62, 6.548, -4.916], [-6.478, 3.74, -2.929], [3.239, 3.74, -2.929], [-3.239, 3.74, -2.929], [-1.619, 6.545, -2.929], [-1.619, 0.935, -2.929], [0.0, 3.74, -2.929], [1.619, 6.545, -2.929], [-4.858, 2.805, -2.296], [-3.239, 5.61, -2.296], [-1.619, 2.805, -2.296], [0.0, 5.61, -2.296], [0.0, 0.0, -2.296], [1.619, 2.805, -2.296], [3.239, 5.61, -2.296], [-4.858, 2.805, -0.316], [-3.239, 5.61, -0.316], [-1.619, 2.805, -0.316], [0.0, 5.61, -0.316], [0.0, 0.0, -0.316], [1.619, 2.805, -0.316], [3.239, 5.61, -0.316], [-6.478, 3.74, 0.316], [3.239, 3.74, 0.316], [-3.239, 3.74, 0.316], [-1.619, 6.545, 0.316], [-1.619, 0.935, 0.316], [0.0, 3.74, 0.316], [1.619, 6.545, 0.316], [-6.478, 3.74, 2.296], [3.239, 3.74, 2.296], [-3.239, 3.74, 2.296], [-1.619, 6.545, 2.296], [-1.619, 0.935, 2.296], [0.0, 3.74, 2.296], [1.619, 6.545, 2.296], [-4.858, 2.805, 2.929], [-3.239, 5.61, 2.929], [-1.619, 2.805, 2.929], [0.0, 5.61, 2.929], [0.0, 0.0, 2.929], [1.619, 2.805, 2.929], [3.239, 5.61, 2.929], [-4.858, 2.801, 4.91], [-3.242, 5.6, 4.914], [-1.622, 2.795, 4.908], [0.0, 5.604, 4.911], [-0.007, -0.002, 4.911], [1.618, 2.804, 4.909], [3.242, 5.607, 4.909], [-6.479, 3.737, 5.52], [3.237, 3.74, 5.528], [-3.236, 3.73, 5.538], [-1.62, 6.541, 5.52], [-1.622, 0.932, 5.549], [-0.006, 3.732, 5.53], [1.621, 6.54, 5.528], [-6.48, 3.734, 7.498], [1.627, 6.539, 7.508], [-0.016, 3.718, 7.51], [3.233, 3.747, 7.51], [-1.618, 6.538, 7.5], [-3.222, 3.712, 7.523], [-1.628, 0.93, 7.537], [-3.243, 5.598, 8.089], [0.005, 5.597, 8.101], [-1.617, 8.406, 8.122], [1.616, 2.799, 8.116], [-4.864, 2.802, 8.123], [3.232, 5.607, 8.164], [-1.612, 2.79, 8.193], [-3.25, 5.582, 10.061], [0.022, 5.588, 10.075], [1.611, 2.801, 10.094], [-1.62, 8.388, 10.105], [-4.886, 2.816, 10.104], [3.213, 5.616, 10.167], [-1.584, 2.771, 10.21], [-1.622, 6.499, 10.612], [3.244, 3.718, 10.668], [-3.238, 3.716, 10.664], [-6.509, 3.747, 10.703], [1.595, 6.566, 10.712], [0.028, 3.749, 10.742], [-1.615, 0.888, 10.744], [-1.581, 6.302, 12.775], [-3.344, 3.842, 12.82], [1.281, 7.053, 12.855], [3.338, 3.581, 12.861], [5.034, 5.993, 12.88], [-6.652, 4.035, 12.893], [0.439, 4.128, 12.895], [-2.992, 1.841, 14.799], [1.854, 2.778, 15.176], [1.313, 5.534, 15.205], [-0.912, 3.683, 15.253], [-5.657, 2.744, 15.24], [4.041, 4.701, 15.245], [-0.268, 0.914, 15.277], [-3.546, 4.666, 15.335], [-1.368, 6.497, 15.381], [-2.453, 3.323, 17.711], [-5.162, 4.266, 17.731], [1.88, 7.072, 17.648], [0.252, 2.403, 17.715], [-0.829, 8.013, 17.778], [-0.29, 5.204, 17.786], [4.56, 6.154, 17.684], [-3.006, 6.141, 17.8], [2.405, 4.27, 17.671], [-4.072, 3.005, 20.196], [-6.771, 3.946, 20.223], [0.248, 6.752, 20.226], [-1.38, 2.071, 20.191], [-2.459, 7.684, 20.238], [-1.919, 4.874, 20.261], [2.942, 5.815, 20.158], [-4.618, 5.813, 20.228], [0.787, 3.939, 20.196]]}, "structure_relaxed_in_r2scan": {"lattice_angstrom": [[6.478, 5.61, 0.0], [-8.097, 2.805, 0.0], [-0.318, -1.042, 38.409]], "species": ["Au", "Au", "Au", "Au", "Au", "Au", "Au", "Au", "Au", "Au", "Au", "Au", "Au", "Au", "Au", "Au", "Au", "Au", "Zn", "Zn", "Zn", "Zn", "Zn", "Zn", "Zn", "O", "O", "O", "O", "O", "O", "O", "Zn", "Zn", "Zn", "Zn", "Zn", "Zn", "Zn", "O", "O", "O", "O", "O", "O", "O", "Zn", "Zn", "Zn", "Zn", "Zn", "Zn", "Zn", "O", "O", "O", "O", "O", "O", "O", "Zn", "Zn", "Zn", "Zn", "Zn", "Zn", "Zn", "O", "O", "O", "O", "O", "O", "O", "Zn", "Zn", "Zn", "Zn", "Zn", "Zn", "Zn", "O", "O", "O", "O", "O", "O", "O", "Zn", "Zn", "Zn", "Zn", "Zn", "Zn", "Zn", "O", "O", "O", "O", "O", "O", "O", "Zn", "Zn", "Zn", "Zn", "Zn", "Zn", "Zn", "O", "O", "O", "O", "O", "O", "O", "Zn", "Zn", "Zn", "Zn", "Zn", "Zn", "Zn", "O", "O", "O", "O", "O", "O", "O", "Zn", "Zn", "Zn", "Zn", "Zn", "Zn", "Zn", "O", "O", "O", "O", "O", "O", "O", "Au", "Au", "Au", "Au", "Au", "Au", "Au", "Au", "Au", "Au", "Au", "Au", "Au", "Au", "Au", "Au", "Au", "Au", "Au", "Au", "Au", "Au", "Au", "Au", "Au", "Au", "Au", "Au", "Au", "Au", "Au", "Au", "Au", "Au"], "cartesian_positions_angstrom": [[1.68, 6.543, -15.8], [0.057, 1.865, -15.756], [2.227, 3.731, -15.763], [-1.024, 7.47, -15.723], [-2.638, 2.793, -15.779], [-0.48, 4.655, -15.749], [4.384, 5.596, -15.75], [-5.33, 3.74, -15.746], [-3.174, 5.601, -15.684], [2.765, 5.283, -13.271], [0.072, 6.226, -13.263], [-4.234, 2.478, -13.256], [0.626, 3.414, -13.228], [-6.949, 3.404, -13.21], [-1.551, 1.573, -13.224], [-2.647, 7.172, -13.119], [-4.792, 5.262, -13.113], [-2.07, 4.366, -13.123], [-3.229, 5.618, -10.859], [6.469, 5.606, -10.83], [-1.623, 2.834, -10.833], [1.648, 2.81, -10.827], [-4.866, 2.827, -10.745], [3.257, 5.626, -10.729], [-0.002, 5.6, -10.731], [-1.604, 0.96, -10.124], [-6.493, 3.748, -10.122], [-3.236, 3.757, -10.115], [-1.622, 6.549, -10.113], [0.014, 3.728, -10.122], [3.254, 3.745, -10.116], [1.622, 6.554, -10.114], [-3.231, 3.753, -8.14], [-1.626, 6.552, -8.136], [3.246, 3.737, -8.138], [-1.609, 0.948, -8.139], [0.005, 3.736, -8.139], [-6.483, 3.747, -8.138], [1.622, 6.552, -8.124], [3.246, 5.615, -7.521], [-0.0, 5.612, -7.519], [-4.857, 2.815, -7.518], [1.624, 2.809, -7.509], [-1.616, 2.813, -7.509], [0.001, 0.006, -7.508], [-3.236, 5.615, -7.5], [-4.857, 2.81, -5.535], [-3.238, 5.613, -5.525], [-1.618, 2.809, -5.53], [0.001, 5.612, -5.536], [0.001, 0.004, -5.529], [1.621, 2.809, -5.53], [3.242, 5.613, -5.536], [-6.476, 3.743, -4.908], [3.239, 3.746, -4.907], [-3.239, 3.742, -4.907], [-1.616, 6.548, -4.907], [-1.619, 0.938, -4.908], [0.001, 3.744, -4.908], [1.621, 6.548, -4.912], [-6.478, 3.74, -2.929], [3.239, 3.74, -2.929], [-3.239, 3.74, -2.929], [-1.619, 6.545, -2.929], [-1.619, 0.935, -2.929], [0.0, 3.74, -2.929], [1.619, 6.545, -2.929], [-4.858, 2.805, -2.296], [-3.239, 5.61, -2.296], [-1.619, 2.805, -2.296], [0.0, 5.61, -2.296], [0.0, 0.0, -2.296], [1.619, 2.805, -2.296], [3.239, 5.61, -2.296], [-4.858, 2.805, -0.316], [-3.239, 5.61, -0.316], [-1.619, 2.805, -0.316], [0.0, 5.61, -0.316], [0.0, 0.0, -0.316], [1.619, 2.805, -0.316], [3.239, 5.61, -0.316], [-6.478, 3.74, 0.316], [3.239, 3.74, 0.316], [-3.239, 3.74, 0.316], [-1.619, 6.545, 0.316], [-1.619, 0.935, 0.316], [0.0, 3.74, 0.316], [1.619, 6.545, 0.316], [-6.478, 3.74, 2.296], [3.239, 3.74, 2.296], [-3.239, 3.74, 2.296], [-1.619, 6.545, 2.296], [-1.619, 0.935, 2.296], [0.0, 3.74, 2.296], [1.619, 6.545, 2.296], [-4.858, 2.805, 2.929], [-3.239, 5.61, 2.929], [-1.619, 2.805, 2.929], [0.0, 5.61, 2.929], [0.0, 0.0, 2.929], [1.619, 2.805, 2.929], [3.239, 5.61, 2.929], [-4.857, 2.801, 4.913], [-3.241, 5.601, 4.917], [-1.621, 2.796, 4.91], [0.001, 5.605, 4.913], [-0.005, -0.001, 4.913], [1.619, 2.804, 4.912], [3.242, 5.608, 4.911], [-6.478, 3.737, 5.521], [3.237, 3.74, 5.528], [-3.235, 3.73, 5.536], [-1.619, 6.542, 5.52], [-1.621, 0.933, 5.547], [-0.004, 3.733, 5.528], [1.622, 6.541, 5.528], [-6.48, 3.734, 7.502], [1.627, 6.538, 7.511], [-0.013, 3.72, 7.511], [3.233, 3.747, 7.513], [-1.617, 6.538, 7.503], [-3.222, 3.712, 7.524], [-1.626, 0.931, 7.538], [-3.243, 5.597, 8.088], [0.005, 5.596, 8.103], [-1.617, 8.406, 8.124], [1.616, 2.798, 8.118], [-4.863, 2.801, 8.122], [3.234, 5.607, 8.162], [-1.61, 2.791, 8.188], [-3.249, 5.587, 10.065], [0.014, 5.589, 10.082], [1.614, 2.799, 10.099], [-1.617, 8.386, 10.111], [-4.88, 2.812, 10.105], [3.214, 5.611, 10.167], [-1.579, 2.779, 10.207], [-1.625, 6.502, 10.623], [3.244, 3.717, 10.672], [-3.234, 3.716, 10.665], [-6.502, 3.74, 10.707], [1.596, 6.559, 10.713], [0.031, 3.747, 10.751], [-1.615, 0.894, 10.74], [-1.593, 6.273, 12.812], [-3.322, 3.775, 12.834], [1.278, 7.042, 12.865], [3.399, 3.557, 12.882], [5.002, 6.034, 12.881], [-6.65, 4.049, 12.902], [0.47, 4.142, 12.908], [-3.002, 1.848, 14.848], [1.846, 2.787, 15.175], [1.309, 5.539, 15.216], [-0.913, 3.694, 15.26], [-5.655, 2.758, 15.239], [4.054, 4.706, 15.256], [-0.272, 0.92, 15.277], [-3.544, 4.695, 15.325], [-1.353, 6.512, 15.413], [-2.476, 3.328, 17.687], [-5.179, 4.278, 17.711], [1.856, 7.074, 17.627], [0.229, 2.41, 17.712], [-0.845, 8.02, 17.777], [-0.304, 5.216, 17.786], [4.534, 6.163, 17.671], [-3.018, 6.145, 17.798], [2.386, 4.271, 17.659], [-4.072, 3.009, 20.158], [-6.772, 3.946, 20.198], [0.248, 6.757, 20.206], [-1.379, 2.071, 20.159], [-2.461, 7.683, 20.212], [-1.915, 4.869, 20.246], [2.941, 5.818, 20.122], [-4.612, 5.81, 20.206], [0.793, 3.939, 20.174]]}}, {"contact_face": "(111)", "contact_strains_percent": [-3.8, -3.8], "area_angstrom2": 27.3, "formula": "Au23O27Zn27", "electron_barrier_eV": 1.08, "hole_barrier_eV": 1.42, "interface_energy_J_per_m2": 0.91, "rough_electron_barrier_at_the_opposite_face_eV": 0.32, "k_mesh": [6, 6, 1], "largest_force_eV_per_angstrom": 0.061, "relaxation_settled": true, "thickest_mixed_layer_angstrom": 0.0, "contact_atoms": 23, "contact_atoms_over_3.6_angstrom_from_the_semiconductors": 16, "structure_from_the_learned_potential": {"lattice_angstrom": [[4.858, 2.805, 0.0], [-4.858, 2.805, 0.0], [1.604, 1.838, 38.867]], "species": ["Au", "Au", "Au", "Au", "Au", "Au", "Au", "Au", "Zn", "Zn", "Zn", "O", "O", "O", "Zn", "Zn", "Zn", "O", "O", "O", "Zn", "Zn", "Zn", "O", "O", "O", "Zn", "Zn", "Zn", "O", "O", "O", "Zn", "Zn", "Zn", "O", "O", "O", "Zn", "Zn", "Zn", "O", "O", "O", "Zn", "Zn", "Zn", "O", "O", "O", "Zn", "Zn", "Zn", "O", "O", "O", "Zn", "Zn", "Zn", "O", "O", "O", "Au", "Au", "Au", "Au", "Au", "Au", "Au", "Au", "Au", "Au", "Au", "Au", "Au", "Au", "Au"], "cartesian_positions_angstrom": [[0.003, 2.836, -15.833], [2.426, 1.433, -15.831], [-2.431, 1.431, -15.83], [0.001, 0.031, -15.787], [-1.624, 2.835, -13.278], [3.232, 2.817, -13.174], [0.82, 4.247, -13.175], [0.788, 1.441, -13.174], [1.619, 2.818, -10.824], [-0.0, 0.013, -10.818], [-1.62, 2.818, -10.67], [0.015, 3.76, -10.112], [1.607, 0.958, -10.112], [3.239, 3.738, -10.112], [1.61, 0.95, -8.12], [0.01, 3.754, -8.12], [3.239, 3.738, -8.12], [-1.619, 2.815, -7.53], [1.62, 2.815, -7.507], [0.0, 0.01, -7.508], [-1.62, 2.809, -5.536], [-0.0, 0.004, -5.52], [1.619, 2.809, -5.519], [1.622, 0.938, -4.913], [-1.62, 0.943, -4.913], [-0.003, 3.744, -4.913], [1.619, 0.935, -2.929], [-1.619, 0.935, -2.929], [0.0, 3.74, -2.929], [-1.619, 2.805, -2.296], [0.0, 0.0, -2.296], [1.619, 2.805, -2.296], [-1.619, 2.805, -0.316], [0.0, 0.0, -0.316], [1.619, 2.805, -0.316], [1.619, 0.935, 0.316], [-1.619, 0.935, 0.316], [0.0, 3.74, 0.316], [1.619, 0.935, 2.296], [-1.619, 0.935, 2.296], [0.0, 3.74, 2.296], [-1.619, 2.805, 2.929], [0.0, 0.0, 2.929], [1.619, 2.805, 2.929], [-1.622, 2.801, 4.91], [-0.003, -0.004, 4.91], [1.618, 2.8, 4.91], [1.617, 0.931, 5.53], [-1.621, 0.932, 5.53], [-0.001, 3.736, 5.53], [-1.622, 0.93, 7.512], [0.0, 3.73, 7.512], [-3.244, 3.731, 7.512], [-0.005, 5.601, 8.131], [-1.622, 2.801, 8.131], [1.62, 2.796, 8.132], [1.629, 2.784, 10.118], [-0.017, 5.589, 10.116], [-1.623, 2.808, 10.116], [-3.252, 3.722, 10.693], [-1.623, 0.934, 10.692], [0.006, 3.723, 10.694], [-3.566, 3.541, 12.856], [-1.622, 1.288, 12.857], [0.313, 3.541, 12.858], [3.228, 1.858, 14.626], [0.744, 0.423, 15.435], [-1.632, 1.924, 15.434], [0.854, 3.23, 15.437], [-0.005, 4.666, 17.899], [2.431, 3.251, 17.894], [-2.419, 3.264, 17.894], [0.002, 1.856, 17.953], [3.233, 1.863, 20.45], [0.805, 3.264, 20.486], [0.806, 0.461, 20.486], [-1.625, 1.862, 20.483]]}, "structure_relaxed_in_r2scan": {"lattice_angstrom": [[4.858, 2.805, 0.0], [-4.858, 2.805, 0.0], [1.664, 1.831, 38.794]], "species": ["Au", "Au", "Au", "Au", "Au", "Au", "Au", "Au", "Zn", "Zn", "Zn", "O", "O", "O", "Zn", "Zn", "Zn", "O", "O", "O", "Zn", "Zn", "Zn", "O", "O", "O", "Zn", "Zn", "Zn", "O", "O", "O", "Zn", "Zn", "Zn", "O", "O", "O", "Zn", "Zn", "Zn", "O", "O", "O", "Zn", "Zn", "Zn", "O", "O", "O", "Zn", "Zn", "Zn", "O", "O", "O", "Zn", "Zn", "Zn", "O", "O", "O", "Au", "Au", "Au", "Au", "Au", "Au", "Au", "Au", "Au", "Au", "Au", "Au", "Au", "Au", "Au"], "cartesian_positions_angstrom": [[-0.003, 2.842, -15.838], [2.42, 1.439, -15.824], [-2.436, 1.436, -15.824], [-0.003, 0.036, -15.781], [-1.604, 2.837, -13.282], [3.253, 2.818, -13.167], [0.838, 4.249, -13.157], [0.807, 1.446, -13.158], [1.624, 2.822, -10.862], [-0.001, 0.017, -10.855], [-1.617, 2.82, -10.671], [0.018, 3.764, -10.12], [1.606, 0.96, -10.12], [3.24, 3.738, -10.116], [1.608, 0.953, -8.138], [0.013, 3.758, -8.138], [3.24, 3.737, -8.136], [-1.618, 2.816, -7.533], [1.62, 2.815, -7.504], [0.002, 0.011, -7.504], [-1.619, 2.811, -5.547], [0.0, 0.006, -5.526], [1.62, 2.811, -5.525], [1.623, 0.939, -4.908], [-1.619, 0.945, -4.909], [-0.003, 3.744, -4.908], [1.619, 0.935, -2.929], [-1.619, 0.935, -2.929], [0.0, 3.74, -2.929], [-1.619, 2.805, -2.296], [0.0, 0.0, -2.296], [1.619, 2.805, -2.296], [-1.619, 2.805, -0.316], [0.0, 0.0, -0.316], [1.619, 2.805, -0.316], [1.619, 0.935, 0.316], [-1.619, 0.935, 0.316], [0.0, 3.74, 0.316], [1.619, 0.935, 2.296], [-1.619, 0.935, 2.296], [0.0, 3.74, 2.296], [-1.619, 2.805, 2.929], [0.0, 0.0, 2.929], [1.619, 2.805, 2.929], [-1.621, 2.802, 4.913], [-0.002, -0.004, 4.913], [1.619, 2.801, 4.913], [1.618, 0.931, 5.53], [-1.62, 0.932, 5.53], [-0.001, 3.736, 5.53], [-1.622, 0.93, 7.516], [0.001, 3.731, 7.515], [-3.243, 3.731, 7.515], [-0.005, 5.6, 8.131], [-1.622, 2.801, 8.13], [1.62, 2.795, 8.132], [1.627, 2.786, 10.122], [-0.014, 5.591, 10.122], [-1.623, 2.81, 10.121], [-3.251, 3.723, 10.7], [-1.623, 0.934, 10.693], [0.005, 3.724, 10.699], [-3.566, 3.539, 12.876], [-1.623, 1.285, 12.864], [0.308, 3.541, 12.876], [3.226, 1.87, 14.646], [0.736, 0.431, 15.453], [-1.637, 1.936, 15.428], [0.853, 3.238, 15.453], [-0.021, 4.67, 17.876], [2.415, 3.258, 17.862], [-2.441, 3.268, 17.863], [-0.02, 1.863, 17.938], [3.246, 1.863, 20.405], [0.819, 3.264, 20.445], [0.821, 0.463, 20.445], [-1.613, 1.862, 20.435]]}}, {"contact_face": "(100)", "contact_strains_percent": [-2.8, -3.8], "area_angstrom2": 63.6, "formula": "Au55O63Zn63", "electron_barrier_eV": 1.06, "hole_barrier_eV": 1.44, "interface_energy_J_per_m2": 1.02, "rough_electron_barrier_at_the_opposite_face_eV": 0.41, "k_mesh": [6, 2, 1], "largest_force_eV_per_angstrom": 0.05, "relaxation_settled": true, "thickest_mixed_layer_angstrom": 0.0, "contact_atoms": 55, "contact_atoms_over_3.6_angstrom_from_the_semiconductors": 40, "structure_from_the_learned_potential": {"lattice_angstrom": [[4.858, 2.805, 0.0], [-8.097, 8.415, 0.0], [-1.885, 4.745, 39.129]], "species": ["Au", "Au", "Au", "Au", "Au", "Au", "Au", "Au", "Au", "Au", "Au", "Au", "Au", "Au", "Au", "Au", "Zn", "Zn", "Zn", "Zn", "Zn", "Zn", "Zn", "O", "O", "O", "O", "O", "O", "O", "Zn", "Zn", "Zn", "Zn", "Zn", "Zn", "Zn", "O", "O", "O", "O", "O", "O", "O", "Zn", "Zn", "Zn", "Zn", "Zn", "Zn", "Zn", "O", "O", "O", "O", "O", "O", "O", "Zn", "Zn", "Zn", "Zn", "Zn", "Zn", "Zn", "O", "O", "O", "O", "O", "O", "O", "Zn", "Zn", "Zn", "Zn", "Zn", "Zn", "Zn", "O", "O", "O", "O", "O", "O", "O", "Zn", "Zn", "Zn", "Zn", "Zn", "Zn", "Zn", "O", "O", "O", "O", "O", "O", "O", "Zn", "Zn", "Zn", "Zn", "Zn", "Zn", "Zn", "O", "O", "O", "O", "O", "O", "O", "Zn", "Zn", "Zn", "Zn", "Zn", "Zn", "Zn", "O", "O", "O", "O", "O", "O", "O", "Zn", "Zn", "Zn", "Zn", "Zn", "Zn", "Zn", "O", "O", "O", "O", "O", "O", "O", "Au", "Au", "Au", "Au", "Au", "Au", "Au", "Au", "Au", "Au", "Au", "Au", "Au", "Au", "Au", "Au", "Au", "Au", "Au", "Au", "Au", "Au", "Au", "Au", "Au", "Au", "Au", "Au", "Au", "Au", "Au", "Au", "Au", "Au", "Au", "Au", "Au", "Au", "Au"], "cartesian_positions_angstrom": [[-4.309, 6.878, -15.335], [-2.886, 4.435, -15.33], [-5.711, 9.332, -15.332], [0.982, 3.376, -15.323], [-1.866, 8.288, -15.324], [-1.455, 1.989, -15.322], [-0.442, 5.833, -15.322], [-3.278, 10.749, -15.324], [-2.375, 6.366, -13.142], [-3.779, 8.8, -13.142], [2.935, 2.844, -13.114], [-0.938, 3.941, -13.113], [1.513, 5.302, -13.085], [0.481, 1.484, -13.083], [0.058, 7.751, -13.043], [-6.224, 7.416, -13.041], [-1.608, 8.43, -10.849], [-8.091, 8.418, -10.827], [-0.001, 5.626, -10.825], [1.608, 2.81, -10.774], [-1.629, 2.806, -10.776], [-3.253, 5.613, -10.738], [-4.872, 8.417, -10.737], [-3.226, 9.361, -10.128], [-1.611, 6.564, -10.129], [0.0, 3.755, -10.118], [3.244, 3.747, -10.118], [-6.482, 9.358, -10.101], [-3.242, 3.748, -10.103], [-4.862, 6.554, -10.093], [-3.232, 9.358, -8.133], [-1.615, 6.556, -8.133], [3.242, 3.743, -8.126], [-0.001, 3.751, -8.125], [1.615, 0.943, -8.113], [-3.24, 3.742, -8.114], [-4.862, 6.55, -8.107], [-3.233, 5.618, -7.518], [-4.854, 8.427, -7.517], [-1.616, 2.809, -7.516], [1.619, 2.816, -7.516], [-0.003, 5.618, -7.512], [-0.001, 0.004, -7.512], [-1.622, 8.42, -7.51], [-4.858, 8.419, -5.529], [-3.237, 5.613, -5.529], [-1.621, 8.417, -5.524], [-1.619, 2.807, -5.528], [-0.002, 5.613, -5.526], [-0.001, 0.002, -5.525], [1.619, 2.809, -5.528], [1.619, 0.939, -4.912], [-4.857, 6.549, -4.912], [-3.239, 9.354, -4.909], [-3.239, 3.744, -4.912], [-1.62, 6.548, -4.909], [3.238, 3.744, -4.91], [-0.0, 3.744, -4.911], [1.619, 0.935, -2.929], [-4.858, 6.545, -2.929], [-3.239, 9.35, -2.929], [-3.239, 3.74, -2.929], [-1.619, 6.545, -2.929], [3.239, 3.74, -2.929], [0.0, 3.74, -2.929], [-4.858, 8.415, -2.296], [-3.239, 5.61, -2.296], [-1.619, 8.415, -2.296], [-1.619, 2.805, -2.296], [0.0, 5.61, -2.296], [0.0, 0.0, -2.296], [1.619, 2.805, -2.296], [-4.858, 8.415, -0.316], [-3.239, 5.61, -0.316], [-1.619, 8.415, -0.316], [-1.619, 2.805, -0.316], [0.0, 5.61, -0.316], [0.0, 0.0, -0.316], [1.619, 2.805, -0.316], [1.619, 0.935, 0.316], [-4.858, 6.545, 0.316], [-3.239, 9.35, 0.316], [-3.239, 3.74, 0.316], [-1.619, 6.545, 0.316], [3.239, 3.74, 0.316], [0.0, 3.74, 0.316], [1.619, 0.935, 2.296], [-4.858, 6.545, 2.296], [-3.239, 9.35, 2.296], [-3.239, 3.74, 2.296], [-1.619, 6.545, 2.296], [3.239, 3.74, 2.296], [0.0, 3.74, 2.296], [-4.858, 8.415, 2.929], [-3.239, 5.61, 2.929], [-1.619, 8.415, 2.929], [-1.619, 2.805, 2.929], [0.0, 5.61, 2.929], [0.0, 0.0, 2.929], [1.619, 2.805, 2.929], [-4.857, 8.41, 4.912], [-3.244, 5.61, 4.911], [-1.621, 8.414, 4.912], [-1.628, 2.798, 4.912], [-0.004, 5.614, 4.911], [-0.001, -0.009, 4.911], [1.622, 2.797, 4.911], [1.619, 0.926, 5.53], [-4.862, 6.544, 5.542], [-3.24, 9.344, 5.542], [-3.242, 3.743, 5.53], [-1.626, 6.546, 5.532], [3.242, 3.733, 5.528], [-0.001, 3.738, 5.504], [0.003, 3.738, 7.479], [-6.483, 9.33, 7.512], [-1.636, 6.542, 7.515], [3.253, 3.722, 7.513], [-4.867, 6.545, 7.526], [-3.238, 9.333, 7.527], [-3.243, 3.754, 7.517], [-1.617, 2.801, 8.084], [1.616, 2.796, 8.093], [-0.007, 5.606, 8.096], [-3.233, 11.199, 8.152], [-4.862, 8.414, 8.156], [-3.251, 5.619, 8.156], [-1.617, 8.406, 8.157], [-1.603, 2.801, 10.062], [1.595, 2.789, 10.071], [-0.019, 5.587, 10.075], [-4.865, 8.437, 10.145], [-1.593, 8.389, 10.147], [-3.215, 11.162, 10.153], [-3.273, 5.647, 10.159], [-3.244, 3.733, 10.598], [3.238, 3.722, 10.599], [-0.006, 3.73, 10.671], [1.602, 0.949, 10.721], [-1.61, 6.516, 10.722], [-3.224, 9.307, 10.76], [-4.881, 6.57, 10.768], [-3.135, 3.636, 12.737], [3.17, 3.796, 12.742], [-2.848, 8.778, 12.91], [-5.178, 7.203, 12.914], [1.317, 1.246, 12.925], [0.112, 3.838, 12.919], [-1.551, 6.16, 12.926], [-0.942, 8.117, 14.985], [-4.788, 9.179, 14.987], [-0.511, 1.822, 15.059], [0.49, 5.696, 15.063], [-7.21, 7.774, 15.044], [-3.367, 6.722, 15.051], [-1.917, 4.285, 15.073], [1.907, 3.211, 15.082], [-2.858, 8.664, 17.247], [3.829, 2.679, 17.211], [2.427, 5.154, 17.233], [-3.871, 4.801, 17.212], [-5.272, 7.234, 17.244], [1.407, 1.272, 17.252], [-0.004, 3.746, 17.26], [-1.436, 6.209, 17.249], [-7.2, 7.772, 19.431], [-0.518, 1.809, 19.432], [-1.934, 4.27, 19.43], [-3.352, 6.721, 19.43], [-4.771, 9.174, 19.436], [1.915, 3.215, 19.425], [0.499, 5.676, 19.426], [-0.923, 8.124, 19.436], [1.403, 1.285, 21.622], [-0.01, 3.741, 21.62], [-1.424, 6.196, 21.622], [-2.842, 8.65, 21.623], [3.835, 2.688, 21.618], [2.42, 5.144, 21.614], [-3.852, 4.795, 21.619], [-5.272, 7.247, 21.625]]}, "structure_relaxed_in_r2scan": {"lattice_angstrom": [[4.858, 2.805, 0.0], [-8.097, 8.415, 0.0], [-1.904, 4.739, 39.034]], "species": ["Au", "Au", "Au", "Au", "Au", "Au", "Au", "Au", "Au", "Au", "Au", "Au", "Au", "Au", "Au", "Au", "Zn", "Zn", "Zn", "Zn", "Zn", "Zn", "Zn", "O", "O", "O", "O", "O", "O", "O", "Zn", "Zn", "Zn", "Zn", "Zn", "Zn", "Zn", "O", "O", "O", "O", "O", "O", "O", "Zn", "Zn", "Zn", "Zn", "Zn", "Zn", "Zn", "O", "O", "O", "O", "O", "O", "O", "Zn", "Zn", "Zn", "Zn", "Zn", "Zn", "Zn", "O", "O", "O", "O", "O", "O", "O", "Zn", "Zn", "Zn", "Zn", "Zn", "Zn", "Zn", "O", "O", "O", "O", "O", "O", "O", "Zn", "Zn", "Zn", "Zn", "Zn", "Zn", "Zn", "O", "O", "O", "O", "O", "O", "O", "Zn", "Zn", "Zn", "Zn", "Zn", "Zn", "Zn", "O", "O", "O", "O", "O", "O", "O", "Zn", "Zn", "Zn", "Zn", "Zn", "Zn", "Zn", "O", "O", "O", "O", "O", "O", "O", "Zn", "Zn", "Zn", "Zn", "Zn", "Zn", "Zn", "O", "O", "O", "O", "O", "O", "O", "Au", "Au", "Au", "Au", "Au", "Au", "Au", "Au", "Au", "Au", "Au", "Au", "Au", "Au", "Au", "Au", "Au", "Au", "Au", "Au", "Au", "Au", "Au", "Au", "Au", "Au", "Au", "Au", "Au", "Au", "Au", "Au", "Au", "Au", "Au", "Au", "Au", "Au", "Au"], "cartesian_positions_angstrom": [[-4.298, 6.882, -15.296], [-2.875, 4.44, -15.285], [-5.696, 9.332, -15.294], [0.998, 3.38, -15.291], [-1.85, 8.295, -15.292], [-1.443, 1.996, -15.289], [-0.426, 5.836, -15.293], [-3.261, 10.754, -15.29], [-2.37, 6.375, -13.134], [-3.77, 8.799, -13.127], [2.95, 2.835, -13.104], [-0.935, 3.957, -13.097], [1.53, 5.29, -13.055], [0.479, 1.501, -13.054], [0.064, 7.742, -13.004], [-6.227, 7.422, -13.006], [-1.616, 8.423, -10.884], [-8.094, 8.408, -10.859], [-0.007, 5.623, -10.856], [1.603, 2.805, -10.803], [-1.631, 2.797, -10.8], [-3.258, 5.604, -10.763], [-4.882, 8.406, -10.759], [-3.234, 9.353, -10.139], [-1.616, 6.556, -10.138], [-0.002, 3.75, -10.127], [3.242, 3.739, -10.126], [-6.487, 9.352, -10.105], [-3.244, 3.74, -10.107], [-4.867, 6.543, -10.095], [-3.235, 9.352, -8.154], [-1.618, 6.553, -8.154], [3.241, 3.738, -8.145], [-0.003, 3.748, -8.145], [1.612, 0.939, -8.129], [-3.242, 3.738, -8.13], [-4.865, 6.544, -8.121], [-3.234, 5.613, -7.516], [-4.857, 8.422, -7.516], [-1.617, 2.804, -7.516], [1.616, 2.813, -7.515], [-0.007, 5.614, -7.511], [-0.004, -0.003, -7.51], [-1.626, 8.414, -7.508], [-4.858, 8.418, -5.535], [-3.237, 5.612, -5.535], [-1.622, 8.416, -5.53], [-1.619, 2.806, -5.535], [-0.002, 5.612, -5.532], [-0.002, 0.0, -5.532], [1.618, 2.808, -5.534], [1.619, 0.938, -4.91], [-4.858, 6.547, -4.911], [-3.24, 9.351, -4.907], [-3.239, 3.741, -4.91], [-1.62, 6.546, -4.907], [3.238, 3.742, -4.909], [-0.001, 3.742, -4.909], [1.619, 0.935, -2.929], [-4.858, 6.545, -2.929], [-3.239, 9.35, -2.929], [-3.239, 3.74, -2.929], [-1.619, 6.545, -2.929], [3.239, 3.74, -2.929], [0.0, 3.74, -2.929], [-4.858, 8.415, -2.296], [-3.239, 5.61, -2.296], [-1.619, 8.415, -2.296], [-1.619, 2.805, -2.296], [0.0, 5.61, -2.296], [0.0, 0.0, -2.296], [1.619, 2.805, -2.296], [-4.858, 8.415, -0.316], [-3.239, 5.61, -0.316], [-1.619, 8.415, -0.316], [-1.619, 2.805, -0.316], [0.0, 5.61, -0.316], [0.0, 0.0, -0.316], [1.619, 2.805, -0.316], [1.619, 0.935, 0.316], [-4.858, 6.545, 0.316], [-3.239, 9.35, 0.316], [-3.239, 3.74, 0.316], [-1.619, 6.545, 0.316], [3.239, 3.74, 0.316], [0.0, 3.74, 0.316], [1.619, 0.935, 2.296], [-4.858, 6.545, 2.296], [-3.239, 9.35, 2.296], [-3.239, 3.74, 2.296], [-1.619, 6.545, 2.296], [3.239, 3.74, 2.296], [0.0, 3.74, 2.296], [-4.858, 8.415, 2.929], [-3.239, 5.61, 2.929], [-1.619, 8.415, 2.929], [-1.619, 2.805, 2.929], [0.0, 5.61, 2.929], [0.0, 0.0, 2.929], [1.619, 2.805, 2.929], [-4.856, 8.411, 4.913], [-3.243, 5.61, 4.912], [-1.619, 8.414, 4.913], [-1.626, 2.8, 4.913], [-0.002, 5.614, 4.912], [0.0, -0.008, 4.911], [1.623, 2.798, 4.911], [1.619, 0.927, 5.532], [-4.861, 6.544, 5.543], [-3.239, 9.344, 5.543], [-3.242, 3.743, 5.533], [-1.625, 6.546, 5.534], [3.242, 3.733, 5.531], [-0.0, 3.738, 5.508], [0.002, 3.738, 7.485], [-6.482, 9.334, 7.515], [-1.633, 6.543, 7.518], [3.252, 3.723, 7.518], [-4.865, 6.548, 7.529], [-3.236, 9.335, 7.529], [-3.243, 3.754, 7.521], [-1.617, 2.802, 8.095], [1.615, 2.797, 8.105], [-0.006, 5.605, 8.108], [-3.232, 11.201, 8.156], [-4.862, 8.416, 8.158], [-3.249, 5.619, 8.161], [-1.616, 8.405, 8.159], [-1.602, 2.807, 10.076], [1.593, 2.795, 10.085], [-0.018, 5.587, 10.089], [-4.863, 8.441, 10.15], [-1.592, 8.391, 10.15], [-3.212, 11.169, 10.156], [-3.266, 5.651, 10.163], [-3.245, 3.739, 10.614], [3.241, 3.724, 10.613], [-0.006, 3.732, 10.694], [1.605, 0.951, 10.732], [-1.609, 6.52, 10.735], [-3.222, 9.312, 10.758], [-4.878, 6.572, 10.765], [-3.166, 3.643, 12.759], [3.164, 3.788, 12.76], [-2.853, 8.781, 12.914], [-5.173, 7.186, 12.917], [1.306, 1.212, 12.942], [0.114, 3.825, 12.96], [-1.542, 6.169, 12.949], [-0.932, 8.116, 14.981], [-4.789, 9.179, 14.982], [-0.509, 1.819, 15.064], [0.488, 5.697, 15.08], [-7.21, 7.766, 15.032], [-3.366, 6.722, 15.038], [-1.915, 4.282, 15.081], [1.911, 3.207, 15.092], [-2.856, 8.66, 17.226], [3.83, 2.677, 17.203], [2.431, 5.154, 17.238], [-3.866, 4.803, 17.206], [-5.272, 7.238, 17.224], [1.406, 1.273, 17.248], [-0.001, 3.748, 17.26], [-1.435, 6.211, 17.249], [-7.2, 7.77, 19.391], [-0.517, 1.807, 19.405], [-1.934, 4.274, 19.406], [-3.351, 6.724, 19.396], [-4.771, 9.171, 19.407], [1.918, 3.214, 19.4], [0.501, 5.68, 19.4], [-0.922, 8.128, 19.402], [1.404, 1.285, 21.588], [-0.01, 3.742, 21.574], [-1.424, 6.198, 21.588], [-2.842, 8.65, 21.583], [3.834, 2.687, 21.575], [2.42, 5.144, 21.58], [-3.852, 4.796, 21.578], [-5.272, 7.248, 21.586]]}}, {"contact_face": "(311)", "contact_strains_percent": [0.5, -3.8], "area_angstrom2": 54.5, "formula": "Au40O54Zn54", "electron_barrier_eV": 1.54, "hole_barrier_eV": 0.96, "interface_energy_J_per_m2": 1.23, "rough_electron_barrier_at_the_opposite_face_eV": -0.17, "k_mesh": [6, 4, 1], "largest_force_eV_per_angstrom": 0.075, "relaxation_settled": true, "thickest_mixed_layer_angstrom": 0.0, "contact_atoms": 40, "contact_atoms_over_3.6_angstrom_from_the_semiconductors": 25, "structure_from_the_learned_potential": {"lattice_angstrom": [[4.858, 2.805, 0.0], [-4.858, 8.415, 0.0], [-0.862, 2.228, 37.272]], "species": ["Au", "Au", "Au", "Au", "Au", "Au", "Au", "Au", "Au", "Au", "Au", "Au", "Zn", "Zn", "Zn", "Zn", "Zn", "Zn", "O", "O", "O", "O", "O", "O", "Zn", "Zn", "Zn", "Zn", "Zn", "Zn", "O", "O", "O", "O", "O", "O", "Zn", "Zn", "Zn", "Zn", "Zn", "Zn", "O", "O", "O", "O", "O", "O", "Zn", "Zn", "Zn", "Zn", "Zn", "Zn", "O", "O", "O", "O", "O", "O", "Zn", "Zn", "Zn", "Zn", "Zn", "Zn", "O", "O", "O", "O", "O", "O", "Zn", "Zn", "Zn", "Zn", "Zn", "Zn", "O", "O", "O", "O", "O", "O", "Zn", "Zn", "Zn", "Zn", "Zn", "Zn", "O", "O", "O", "O", "O", "O", "Zn", "Zn", "Zn", "Zn", "Zn", "Zn", "O", "O", "O", "O", "O", "O", "Zn", "Zn", "Zn", "Zn", "Zn", "Zn", "O", "O", "O", "O", "O", "O", "Au", "Au", "Au", "Au", "Au", "Au", "Au", "Au", "Au", "Au", "Au", "Au", "Au", "Au", "Au", "Au", "Au", "Au", "Au", "Au", "Au", "Au", "Au", "Au", "Au", "Au", "Au", "Au"], "cartesian_positions_angstrom": [[-2.604, 4.496, -15.617], [3.422, 2.482, -15.632], [0.989, 1.069, -15.627], [-0.186, 5.921, -15.566], [1.573, 2.89, -13.353], [-0.845, 1.493, -13.291], [-0.856, 4.282, -13.222], [1.59, 5.665, -13.218], [-3.29, 5.722, -13.205], [-0.838, 7.116, -13.101], [-0.856, 9.888, -13.076], [-3.271, 8.467, -13.074], [3.238, 5.621, -10.89], [-1.615, 8.422, -10.788], [0.0, 5.617, -10.816], [-4.856, 8.424, -10.767], [1.621, 2.82, -10.722], [1.617, 8.429, -10.612], [-0.017, 3.75, -10.14], [3.249, 3.767, -10.14], [1.627, 6.532, -10.128], [-3.236, 9.363, -10.105], [-1.596, 6.556, -10.087], [-0.018, 9.37, -10.065], [-0.008, 3.748, -8.143], [3.244, 3.758, -8.139], [1.625, 6.533, -8.126], [1.62, 0.942, -8.107], [-1.605, 6.554, -8.092], [-0.012, 9.363, -8.076], [1.621, 8.412, -7.524], [1.621, 2.822, -7.535], [-0.005, 0.019, -7.509], [0.009, 5.609, -7.513], [-1.613, 2.812, -7.518], [-1.628, 8.42, -7.495], [-3.237, 5.608, -5.528], [-1.622, 8.418, -5.506], [-1.618, 2.808, -5.527], [0.004, 5.608, -5.522], [-0.003, 0.009, -5.518], [1.618, 2.813, -5.54], [0.005, 9.355, -4.917], [1.617, 0.947, -4.915], [1.621, 6.548, -4.916], [-1.619, 6.544, -4.916], [3.234, 3.744, -4.915], [0.002, 3.74, -4.915], [0.0, 9.35, -2.929], [1.619, 0.935, -2.929], [1.619, 6.545, -2.929], [-1.619, 6.545, -2.929], [3.239, 3.74, -2.929], [0.0, 3.74, -2.929], [-3.239, 5.61, -2.296], [-1.619, 8.415, -2.296], [-1.619, 2.805, -2.296], [0.0, 5.61, -2.296], [0.0, 0.0, -2.296], [1.619, 2.805, -2.296], [-3.239, 5.61, -0.316], [-1.619, 8.415, -0.316], [-1.619, 2.805, -0.316], [0.0, 5.61, -0.316], [0.0, 0.0, -0.316], [1.619, 2.805, -0.316], [0.0, 9.35, 0.316], [1.619, 0.935, 0.316], [1.619, 6.545, 0.316], [-1.619, 6.545, 0.316], [3.239, 3.74, 0.316], [0.0, 3.74, 0.316], [0.0, 9.35, 2.296], [1.619, 0.935, 2.296], [1.619, 6.545, 2.296], [-1.619, 6.545, 2.296], [3.239, 3.74, 2.296], [0.0, 3.74, 2.296], [-3.239, 5.61, 2.929], [-1.619, 8.415, 2.929], [-1.619, 2.805, 2.929], [0.0, 5.61, 2.929], [0.0, 0.0, 2.929], [1.619, 2.805, 2.929], [-3.24, 5.6, 4.914], [-1.622, 8.406, 4.922], [-1.624, 2.803, 4.921], [-0.001, 5.605, 4.921], [-0.006, -0.002, 4.923], [1.614, 2.804, 4.914], [0.002, 9.343, 5.514], [1.618, 0.937, 5.514], [1.616, 6.541, 5.537], [-1.623, 6.534, 5.522], [3.23, 3.74, 5.522], [-0.003, 3.737, 5.532], [0.017, 9.335, 7.506], [-0.002, 3.73, 7.525], [1.624, 0.949, 7.505], [1.614, 6.541, 7.533], [3.212, 3.737, 7.515], [-1.634, 6.515, 7.517], [-4.861, 8.414, 8.05], [-1.617, 8.404, 8.062], [-0.003, 5.6, 8.125], [-1.622, 2.803, 8.124], [1.612, 8.4, 8.158], [1.606, 2.801, 8.147], [-0.048, 0.047, 10.029], [-1.598, 8.337, 10.042], [-0.048, 5.628, 10.123], [-1.61, 2.741, 10.125], [1.641, 2.822, 10.177], [1.644, 8.417, 10.188], [-1.625, 6.542, 10.708], [3.243, 3.723, 10.69], [-3.231, 9.315, 10.597], [-0.026, 9.371, 10.607], [1.62, 6.51, 10.698], [-0.017, 3.742, 10.719], [-0.432, 9.962, 12.663], [-2.977, 8.754, 12.668], [1.771, 6.106, 12.83], [-0.308, 4.088, 12.846], [-2.954, 5.958, 13.784], [-0.593, 7.342, 13.77], [-0.475, 1.438, 13.955], [1.992, 2.872, 13.987], [0.666, 5.177, 15.234], [-1.747, 3.762, 15.236], [-0.623, 10.033, 15.341], [-2.993, 8.526, 15.332], [-0.684, 7.376, 16.625], [-3.125, 5.964, 16.626], [2.992, 3.925, 16.586], [0.583, 2.486, 16.568], [1.68, 6.169, 17.813], [-0.74, 4.754, 17.807], [-4.392, 8.292, 17.892], [-1.968, 9.698, 17.896], [-0.835, 2.156, 19.147], [1.589, 3.565, 19.155], [-2.068, 7.086, 19.174], [0.35, 8.49, 19.173], [1.464, 0.994, 20.566], [3.891, 2.4, 20.564], [0.231, 5.91, 20.477], [-2.189, 4.494, 20.444]]}, "structure_relaxed_in_r2scan": {"lattice_angstrom": [[4.858, 2.805, 0.0], [-4.858, 8.415, 0.0], [-0.921, 2.291, 37.135]], "species": ["Au", "Au", "Au", "Au", "Au", "Au", "Au", "Au", "Au", "Au", "Au", "Au", "Zn", "Zn", "Zn", "Zn", "Zn", "Zn", "O", "O", "O", "O", "O", "O", "Zn", "Zn", "Zn", "Zn", "Zn", "Zn", "O", "O", "O", "O", "O", "O", "Zn", "Zn", "Zn", "Zn", "Zn", "Zn", "O", "O", "O", "O", "O", "O", "Zn", "Zn", "Zn", "Zn", "Zn", "Zn", "O", "O", "O", "O", "O", "O", "Zn", "Zn", "Zn", "Zn", "Zn", "Zn", "O", "O", "O", "O", "O", "O", "Zn", "Zn", "Zn", "Zn", "Zn", "Zn", "O", "O", "O", "O", "O", "O", "Zn", "Zn", "Zn", "Zn", "Zn", "Zn", "O", "O", "O", "O", "O", "O", "Zn", "Zn", "Zn", "Zn", "Zn", "Zn", "O", "O", "O", "O", "O", "O", "Zn", "Zn", "Zn", "Zn", "Zn", "Zn", "O", "O", "O", "O", "O", "O", "Au", "Au", "Au", "Au", "Au", "Au", "Au", "Au", "Au", "Au", "Au", "Au", "Au", "Au", "Au", "Au", "Au", "Au", "Au", "Au", "Au", "Au", "Au", "Au", "Au", "Au", "Au", "Au"], "cartesian_positions_angstrom": [[-2.615, 4.51, -15.606], [3.413, 2.498, -15.614], [0.976, 1.096, -15.611], [-0.198, 5.927, -15.567], [1.571, 2.883, -13.343], [-0.849, 1.492, -13.291], [-0.867, 4.288, -13.207], [1.579, 5.665, -13.211], [-3.302, 5.723, -13.206], [-0.849, 7.121, -13.124], [-0.864, 9.888, -13.057], [-3.276, 8.459, -13.069], [3.245, 5.61, -10.928], [-1.61, 8.411, -10.822], [0.005, 5.605, -10.825], [-4.845, 8.403, -10.772], [1.622, 2.819, -10.708], [1.617, 8.427, -10.61], [-0.019, 3.739, -10.142], [3.257, 3.756, -10.15], [1.631, 6.523, -10.14], [-3.234, 9.356, -10.111], [-1.591, 6.543, -10.095], [-0.018, 9.354, -10.059], [-0.012, 3.742, -8.15], [3.247, 3.754, -8.151], [1.626, 6.525, -8.141], [1.621, 0.934, -8.118], [-1.603, 6.549, -8.105], [-0.014, 9.355, -8.078], [1.623, 8.403, -7.528], [1.622, 2.816, -7.539], [-0.005, 0.014, -7.506], [0.01, 5.603, -7.512], [-1.614, 2.805, -7.514], [-1.63, 8.412, -7.49], [-3.235, 5.605, -5.532], [-1.622, 8.415, -5.504], [-1.616, 2.806, -5.527], [0.006, 5.606, -5.524], [-0.002, 0.008, -5.518], [1.62, 2.811, -5.544], [0.007, 9.352, -4.919], [1.618, 0.945, -4.916], [1.622, 6.545, -4.916], [-1.617, 6.541, -4.916], [3.235, 3.742, -4.916], [0.003, 3.738, -4.917], [0.0, 9.35, -2.929], [1.619, 0.935, -2.929], [1.619, 6.545, -2.929], [-1.619, 6.545, -2.929], [3.239, 3.74, -2.929], [0.0, 3.74, -2.929], [-3.239, 5.61, -2.296], [-1.619, 8.415, -2.296], [-1.619, 2.805, -2.296], [0.0, 5.61, -2.296], [0.0, 0.0, -2.296], [1.619, 2.805, -2.296], [-3.239, 5.61, -0.316], [-1.619, 8.415, -0.316], [-1.619, 2.805, -0.316], [0.0, 5.61, -0.316], [0.0, 0.0, -0.316], [1.619, 2.805, -0.316], [0.0, 9.35, 0.316], [1.619, 0.935, 0.316], [1.619, 6.545, 0.316], [-1.619, 6.545, 0.316], [3.239, 3.74, 0.316], [0.0, 3.74, 0.316], [0.0, 9.35, 2.296], [1.619, 0.935, 2.296], [1.619, 6.545, 2.296], [-1.619, 6.545, 2.296], [3.239, 3.74, 2.296], [0.0, 3.74, 2.296], [-3.239, 5.61, 2.929], [-1.619, 8.415, 2.929], [-1.619, 2.805, 2.929], [0.0, 5.61, 2.929], [0.0, 0.0, 2.929], [1.619, 2.805, 2.929], [-3.239, 5.6, 4.912], [-1.62, 8.406, 4.92], [-1.622, 2.806, 4.92], [0.002, 5.605, 4.92], [-0.005, -0.002, 4.921], [1.614, 2.805, 4.912], [0.004, 9.342, 5.519], [1.62, 0.937, 5.518], [1.617, 6.541, 5.547], [-1.622, 6.533, 5.53], [3.23, 3.74, 5.527], [-0.002, 3.737, 5.541], [0.018, 9.332, 7.507], [-0.003, 3.729, 7.533], [1.624, 0.948, 7.506], [1.612, 6.542, 7.54], [3.208, 3.736, 7.516], [-1.636, 6.512, 7.518], [-4.863, 8.413, 8.065], [-1.617, 8.399, 8.078], [-0.006, 5.6, 8.151], [-1.625, 2.799, 8.147], [1.611, 8.399, 8.186], [1.605, 2.798, 8.173], [-0.049, 0.047, 10.032], [-1.593, 8.334, 10.049], [-0.054, 5.63, 10.139], [-1.61, 2.73, 10.138], [1.648, 2.814, 10.196], [1.644, 8.428, 10.21], [-1.624, 6.545, 10.762], [3.245, 3.715, 10.735], [-3.233, 9.304, 10.637], [-0.033, 9.372, 10.654], [1.62, 6.511, 10.736], [-0.018, 3.739, 10.746], [-0.494, 10.032, 12.676], [-2.952, 8.677, 12.677], [1.746, 6.137, 12.848], [-0.27, 4.019, 12.866], [-2.99, 5.978, 13.772], [-0.619, 7.344, 13.76], [-0.433, 1.393, 14.003], [2.045, 2.818, 14.01], [0.698, 5.143, 15.219], [-1.724, 3.743, 15.221], [-0.552, 9.998, 15.369], [-2.946, 8.53, 15.355], [-0.639, 7.372, 16.579], [-3.074, 5.966, 16.591], [3.005, 3.907, 16.558], [0.59, 2.482, 16.539], [1.69, 6.17, 17.774], [-0.734, 4.766, 17.773], [-4.406, 8.302, 17.874], [-1.979, 9.707, 17.876], [-0.852, 2.165, 19.096], [1.575, 3.571, 19.099], [-2.087, 7.096, 19.09], [0.331, 8.499, 19.092], [1.417, 1.037, 20.469], [3.844, 2.443, 20.478], [0.194, 5.951, 20.344], [-2.229, 4.543, 20.329]]}}], "run_times": ["structure search with the learned potential PET-MAD, 6 runs (77 to 181 atoms): 450 to 836 s each on 16 vCPUs (AMD EPYC, Intel Xeon).", "r²SCAN relaxation in our DFT code, 4 runs (77 to 181 atoms): 123 to 336 s each on 16 vCPUs (AMD EPYC, Intel Xeon).", "r²SCAN single point in our DFT code (178 atoms): 1,226 s on 16 vCPUs (AMD EPYC).", "r²SCAN single point in our DFT code, 3 runs (77 to 181 atoms): 87 to 276 s each on 16 vCPUs (AMD EPYC, Intel Xeon)."]}